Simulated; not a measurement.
{"series": "Ions by the loss of I from SiHI2X, in the gas", "what_changes": "the ligand X", "about": "These values are gathered from the members' own records, and the series may have further members that aren't given here. A pair of members is compared in the methods that have both. The methods disagree on it if two put it in opposite orders, each by more than any stated margin, and it's otherwise too close to tell if one is within that margin. Signs are counted likewise. A percentage is null where the mean size is within the margin. Agreement between methods doesn't show that they're right.", "quantities": [{"quantity": "the threshold at 0 K of dissociative attachment, with the electron on what is lost, in eV", "methods_and_checks": ["A threshold is the least energy that an electron has to bring for the parts at rest, with no barrier or resonance calculated, and a negative one means that the step gives out energy. Single points in PySCF, in a triple-zeta basis with diffuse functions (quadruple zeta for CCSD(T)), on ωB97X-D3(BJ) structures, with a shared spin–orbit shift and, unless the value is vertical, zero-point energy. A member may never have been made. Each ion has the lowest form that any start reached. Other isomers weren't searched for, and may lie lower. Thresholds of attachment aren't checked against measurements."], "members": [{"member": "e⁻ + SiHFI2 → SiHFI + I⁻ (X = F)", "ωB97M-V": 0.21, "PBE0-D3(BJ)": 0.16, "r²SCAN-D4": 0.06, "B2GP-PLYP-D3(BJ)": 0.22, "CCSD(T)": 0.18}, {"member": "e⁻ + SiHClI2 → SiHClI + I⁻ (X = Cl)", "ωB97M-V": 0.1, "PBE0-D3(BJ)": 0.05, "r²SCAN-D4": -0.07, "B2GP-PLYP-D3(BJ)": 0.12, "CCSD(T)": 0.06}, {"member": "e⁻ + SiHBrI2 → SiHBrI + I⁻ (X = Br)", "ωB97M-V": 0.06, "PBE0-D3(BJ)": 0.01, "r²SCAN-D4": -0.11, "B2GP-PLYP-D3(BJ)": 0.08, "CCSD(T)": 0.02}], "agreement": {"margin": 0.05, "all methods": {"on_each_member's_sign": {"agree": 1, "disagree": 2}, "on_each_pair's_order": {"agree": 2, "disagree": 0, "too_close_to_tell": 1}}, "PBE0-D3(BJ) against ωB97M-V": {"on_each_member's_sign": {"agree": 1, "disagree": 0, "too_close_to_tell": 2}, "on_each_pair's_order": {"agree": 2, "disagree": 0, "too_close_to_tell": 1}, "mean_difference": -0.05, "mean_absolute_difference_as_percent_of_the_mean_size": 40.5, "mean_absolute_difference_in_changes_between_members_as_percent_of_their_mean_size": 0.0}, "r²SCAN-D4 against ωB97M-V": {"on_each_member's_sign": {"agree": 1, "disagree": 2}, "on_each_pair's_order": {"agree": 2, "disagree": 0, "too_close_to_tell": 1}, "mean_difference": -0.163, "mean_absolute_difference_as_percent_of_the_mean_size": 132.4, "mean_absolute_difference_in_changes_between_members_as_percent_of_their_mean_size": 13.3}, "B2GP-PLYP-D3(BJ) against ωB97M-V": {"on_each_member's_sign": {"agree": 3, "disagree": 0}, "on_each_pair's_order": {"agree": 2, "disagree": 0, "too_close_to_tell": 1}, "mean_difference": 0.0167, "mean_absolute_difference_as_percent_of_the_mean_size": 13.5, "mean_absolute_difference_in_changes_between_members_as_percent_of_their_mean_size": 6.7}, "CCSD(T) against ωB97M-V": {"on_each_member's_sign": {"agree": 2, "disagree": 0, "too_close_to_tell": 1}, "on_each_pair's_order": {"agree": 2, "disagree": 0, "too_close_to_tell": 1}, "mean_difference": -0.0367, "mean_absolute_difference_as_percent_of_the_mean_size": 29.7, "mean_absolute_difference_in_changes_between_members_as_percent_of_their_mean_size": 6.7}}}, {"quantity": "the threshold at 0 K of dissociative ionisation, in eV", "methods_and_checks": ["A threshold is the least energy that an electron has to bring for the parts at rest, with no barrier or resonance calculated, and a negative one means that the step gives out energy. Single points in PySCF, in a triple-zeta basis with diffuse functions (quadruple zeta for CCSD(T)), on ωB97X-D3(BJ) structures, with a shared spin–orbit shift and, unless the value is vertical, zero-point energy. A member may never have been made. Each ion has the lowest form that any start reached. Other isomers weren't searched for, and may lie lower. The check that follows covers only the members that are marked as within it. On 16 measured thresholds of dissociative ionisation (of halomethanes, three hydrides and three carbonyls), ωB97M-V is off by a mean of 0.25 eV (2.1%), which passes the limit of 3% that was set beforehand, as do its trends."], "members": [{"member": "e⁻ + SiHFI2 → SiHFI⁺ + I + 2 e⁻ (X = F)", "ωB97M-V": 10.79, "PBE0-D3(BJ)": 10.96, "r²SCAN-D4": 10.93, "B2GP-PLYP-D3(BJ)": 10.82, "CCSD(T)": 10.81}, {"member": "e⁻ + SiHClI2 → SiHClI⁺ + I + 2 e⁻ (X = Cl)", "ωB97M-V": 10.52, "PBE0-D3(BJ)": 10.67, "r²SCAN-D4": 10.62, "B2GP-PLYP-D3(BJ)": 10.55, "CCSD(T)": 10.53}, {"member": "e⁻ + SiHBrI2 → SiHBrI⁺ + I + 2 e⁻ (X = Br)", "ωB97M-V": 10.42, "PBE0-D3(BJ)": 10.56, "r²SCAN-D4": 10.5, "B2GP-PLYP-D3(BJ)": 10.44, "CCSD(T)": 10.43}], "agreement": {"margin": 0.05, "all methods": {"on_each_member's_sign": {"agree": 3, "disagree": 0}, "on_each_pair's_order": {"agree": 3, "disagree": 0}}, "PBE0-D3(BJ) against ωB97M-V": {"on_each_member's_sign": {"agree": 3, "disagree": 0}, "on_each_pair's_order": {"agree": 3, "disagree": 0}, "mean_difference": 0.153, "mean_absolute_difference_as_percent_of_the_mean_size": 1.4, "mean_absolute_difference_in_changes_between_members_as_percent_of_their_mean_size": 8.1}, "r²SCAN-D4 against ωB97M-V": {"on_each_member's_sign": {"agree": 3, "disagree": 0}, "on_each_pair's_order": {"agree": 3, "disagree": 0}, "mean_difference": 0.107, "mean_absolute_difference_as_percent_of_the_mean_size": 1.0, "mean_absolute_difference_in_changes_between_members_as_percent_of_their_mean_size": 16.2}, "B2GP-PLYP-D3(BJ) against ωB97M-V": {"on_each_member's_sign": {"agree": 3, "disagree": 0}, "on_each_pair's_order": {"agree": 3, "disagree": 0}, "mean_difference": 0.0267, "mean_absolute_difference_as_percent_of_the_mean_size": 0.3, "mean_absolute_difference_in_changes_between_members_as_percent_of_their_mean_size": 2.7}, "CCSD(T) against ωB97M-V": {"on_each_member's_sign": {"agree": 3, "disagree": 0}, "on_each_pair's_order": {"agree": 3, "disagree": 0}, "mean_difference": 0.0133, "mean_absolute_difference_as_percent_of_the_mean_size": 0.1, "mean_absolute_difference_in_changes_between_members_as_percent_of_their_mean_size": 2.7}}}, {"quantity": "the threshold at 0 K of dissociative attachment, with the electron on what remains, in eV", "methods_and_checks": ["A threshold is the least energy that an electron has to bring for the parts at rest, with no barrier or resonance calculated, and a negative one means that the step gives out energy. Single points in PySCF, in a triple-zeta basis with diffuse functions (quadruple zeta for CCSD(T)), on ωB97X-D3(BJ) structures, with a shared spin–orbit shift and, unless the value is vertical, zero-point energy. A member may never have been made. Each ion has the lowest form that any start reached. Other isomers weren't searched for, and may lie lower. Thresholds of attachment aren't checked against measurements."], "members": [{"member": "e⁻ + SiHFI2 → SiHFI⁻ + I (X = F)", "ωB97M-V": 0.66, "PBE0-D3(BJ)": 0.87, "r²SCAN-D4": 0.89, "B2GP-PLYP-D3(BJ)": 0.86, "CCSD(T)": 0.74}, {"member": "e⁻ + SiHClI2 → SiHClI⁻ + I (X = Cl)", "ωB97M-V": 0.34, "PBE0-D3(BJ)": 0.55, "r²SCAN-D4": 0.54, "B2GP-PLYP-D3(BJ)": 0.53, "CCSD(T)": 0.4}, {"member": "e⁻ + SiHBrI2 → SiHBrI⁻ + I (X = Br)", "ωB97M-V": 0.21, "PBE0-D3(BJ)": 0.42, "r²SCAN-D4": 0.41, "B2GP-PLYP-D3(BJ)": 0.41, "CCSD(T)": 0.27}], "agreement": {"margin": 0.05, "all methods": {"on_each_member's_sign": {"agree": 3, "disagree": 0}, "on_each_pair's_order": {"agree": 3, "disagree": 0}}, "PBE0-D3(BJ) against ωB97M-V": {"on_each_member's_sign": {"agree": 3, "disagree": 0}, "on_each_pair's_order": {"agree": 3, "disagree": 0}, "mean_difference": 0.21, "mean_absolute_difference_as_percent_of_the_mean_size": 52.1, "mean_absolute_difference_in_changes_between_members_as_percent_of_their_mean_size": 0.0}, "r²SCAN-D4 against ωB97M-V": {"on_each_member's_sign": {"agree": 3, "disagree": 0}, "on_each_pair's_order": {"agree": 3, "disagree": 0}, "mean_difference": 0.21, "mean_absolute_difference_as_percent_of_the_mean_size": 52.1, "mean_absolute_difference_in_changes_between_members_as_percent_of_their_mean_size": 6.7}, "B2GP-PLYP-D3(BJ) against ωB97M-V": {"on_each_member's_sign": {"agree": 3, "disagree": 0}, "on_each_pair's_order": {"agree": 3, "disagree": 0}, "mean_difference": 0.197, "mean_absolute_difference_as_percent_of_the_mean_size": 48.8, "mean_absolute_difference_in_changes_between_members_as_percent_of_their_mean_size": 2.2}, "CCSD(T) against ωB97M-V": {"on_each_member's_sign": {"agree": 3, "disagree": 0}, "on_each_pair's_order": {"agree": 3, "disagree": 0}, "mean_difference": 0.0667, "mean_absolute_difference_as_percent_of_the_mean_size": 16.5, "mean_absolute_difference_in_changes_between_members_as_percent_of_their_mean_size": 4.4}}}]}